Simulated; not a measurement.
{"formula": "BN", "space_group": "P6_3/mmc", "property": "a dopant's or impurity's charge states, levels and formation energy", "of": {"defect": "Ru on B's site"}, "series": ["Guests on B's site in BN (P6_3/mmc)", "Ru on B's site in different crystals"], "results": {"r²SCAN+rVV10": {"method": {"name": "r²SCAN+rVV10 supercell at one k-point, searched from several starting structures in PBEsol, corrected for its size, and set against HSE06's band edges, with the energies of the states that are stable or nearly so from a larger supercell of 200 atoms", "program": "VASP 6.6.1 for the supercells and the alignment of the band edges, and our DFT code for the host's permittivities, gap in HSE06 and competing phases, with our own scripts for the search, the relaxations and the size correction", "known_error": "As it's run here, against 33 measured levels of 4d and 5d metals on a site (21 in Si or Ge), this method was 0.18 eV off on average, or 14% of the gap (35% at worst), and mostly too high, where guessing mid-gap is 26% off. Any that it didn't find in the gap (5) count as at its edge. That passed our mark. The tests of the method as it's run here weren't blind: the calculation, and our rules for which values count, were refined after results on those cases had been seen, though nothing was fitted to them. Formation energies were checked only for 8 interstitial 3d metals in Si, and were 0.43 eV (16%) from measured ones on average, and mostly too low.", "formation_energies": "They are VASP's, all lowered by 0.10 eV, which is our DFT code's difference from it on single points at a charge of 0, each with its own elements. That is because VASP's PAW files here are lighter."}, "values": {"host_band_gap_in_HSE06_eV": 5.51, "stable_charges": [2, 1, 0, -1, -2, -3], "transition_levels": [{"charges": "+2/+1", "above_valence_band_eV": 0.12, "below_conduction_band_eV": 5.39}, {"charges": "+1/0", "above_valence_band_eV": 2.02, "below_conduction_band_eV": 3.5}, {"charges": "0/-1", "above_valence_band_eV": 3.32, "below_conduction_band_eV": 2.19}, {"charges": "-1/-2", "above_valence_band_eV": 5.17, "below_conduction_band_eV": 0.35}, {"charges": "-2/-3", "above_valence_band_eV": 5.44, "below_conduction_band_eV": 0.07}], "formation_energy_with_fermi_level_at_valence_band_top_eV": {"+3": 4.76, "+2": 3.77, "+1": 3.9, "0": 5.92, "-1": 9.23, "-2": 14.4, "-3": 19.84}, "formation_energy_with_fermi_level_in_mid_gap_eV": 5.92, "growth_for_these_energies": {"favours_the_defect": "most", "chemical_potentials_from_elements_at_0_K_eV": {"Ru": 0.0, "B": -1.77}, "in_equilibrium_with": ["N₂ gas at 1000 K and 1 bar", "elemental Ru"]}, "unpaired_electrons": {"+2": 1, "+1": 0, "0": 1, "-1": 0, "-2": 1, "-3": null}, "capture_of_a_carrier": {"charge_before": -1, "captures": "hole", "zero_phonon_line_eV": 3.32, "relaxation_energy_eV": 0.69, "mean_phonon_energy_meV": 89, "huang_rhys_factor": null, "classical_barrier_to_nonradiative_capture_eV": 2.51, "emission_peak_if_radiative_eV": 2.63, "emission_width_at_300_K_eV": 0.6}}, "bader_charges": {"method": "Bader's partition of r²SCAN+rVV10's density in our DFT code, on VASP's structures and spins, in units of e. They are usually much smaller than formal charges.", "by_the_cell's_charge": {"+2": {"guest": 1.46, "atom_that_it_replaces": 2.31, "nearest_neighbours": [{"element": "N", "count": 4, "mean_charge": -1.8, "in_the_perfect_crystal": -2.31}]}, "+1": {"guest": 1.3, "atom_that_it_replaces": 2.31, "nearest_neighbours": [{"element": "N", "count": 4, "mean_charge": -1.89, "in_the_perfect_crystal": -2.31}]}, "0": {"guest": 1.12, "atom_that_it_replaces": 2.31, "nearest_neighbours": [{"element": "N", "count": 4, "mean_charge": -2.0, "in_the_perfect_crystal": -2.31}]}, "−1": {"guest": 0.87, "atom_that_it_replaces": 2.31, "nearest_neighbours": [{"element": "B", "count": 1, "mean_charge": 2.12, "in_the_perfect_crystal": 2.31}, {"element": "N", "count": 4, "mean_charge": -2.07, "in_the_perfect_crystal": -2.31}]}, "−2": {"guest": 0.65, "atom_that_it_replaces": 2.31, "nearest_neighbours": [{"element": "B", "count": 3, "mean_charge": 2.14, "in_the_perfect_crystal": 2.31}, {"element": "N", "count": 4, "mean_charge": -2.12, "in_the_perfect_crystal": -2.31}]}, "−3": {"guest": 0.49, "atom_that_it_replaces": 2.31, "nearest_neighbours": [{"element": "B", "count": 3, "mean_charge": 1.99, "in_the_perfect_crystal": 2.31}, {"element": "N", "count": 4, "mean_charge": -2.13, "in_the_perfect_crystal": -2.31}]}}}, "second_code": {"method": "Our DFT code repeated the stable states in r²SCAN+rVV10 as single points on VASP's structures and spins, with its own PAW files and its own energies of the elements. It then searched each for a lower electronic state, with the spin free and the atoms held. The structures, the band edges, any change in a larger supercell and any hydrogen-like estimate are taken from the first calculation, so those aren't checked.", "levels_above_valence_band": {"(+2/+1)": {"VASP_eV": 0.12, "dft_eV": 0.14, "difference_as_percent_of_the_gap": 0.4}, "(+1/0)": {"VASP_eV": 2.02, "dft_eV": 2.03, "difference_as_percent_of_the_gap": 0.2}, "(0/−1)": {"VASP_eV": 3.32, "dft_eV": 3.35, "difference_as_percent_of_the_gap": 0.5}, "(−1/−2)": {"VASP_eV": 5.17, "dft_eV": 5.14, "difference_as_percent_of_the_gap": -0.5}, "(−2/−3)": {"VASP_eV": 5.44, "dft_eV": 5.41, "difference_as_percent_of_the_gap": -0.6}}, "formation_energy_from_the_elements_in_mid_gap": {"VASP_eV": 7.79, "dft_eV": 7.69, "difference_as_percent": -1.2}, "search_by_charge": {"+2": "It found no state more than 0.05 eV lower.", "+1": "It found no state more than 0.05 eV lower.", "0": "It found no state more than 0.05 eV lower.", "−1": "It found no state more than 0.05 eV lower.", "−2": "It found no state more than 0.05 eV lower.", "−3": "It found no state more than 0.05 eV lower."}}, "g0w0": {"method": "Our DFT code ran G₀W₀ from r²SCAN, without spin–orbit coupling, on the host's own cell, with a k-mesh of 6×6×2, and on the defect's closed shells, with the supercell's 96 sites and one k-point. A closed shell's quasiparticle gives the level with the atoms held, and our own code corrects that for the cell's size, taking its charge as a point. VASP's energy of the relaxation that follows is added where an electron leaves, and subtracted where one arrives. A level that takes several electrons at once is the mean of its steps. These levels weren't converged in the cell's size or checked against measurements, and a d or f level can depend strongly on the functional from which G₀W₀ starts.", "host's_gap_eV": 6.34, "levels": {"(+2/+1)": {"r²SCAN+rVV10's_level_as_percent_of_HSE06's_gap": 2, "G₀W₀'s_level_above_its_valence_band_eV": 0.37, "as_percent_of_its_gap": 6, "steps": [{"from_charge": 1, "to_charge": 2, "G₀W₀'s_level_with_the_atoms_held_eV": 0.07, "r²SCAN+rVV10's_relaxation_energy_eV": 0.23, "change_in_a_larger_supercell_eV": 0.07}]}, "(+1/0)": {"r²SCAN+rVV10's_level_as_percent_of_HSE06's_gap": 37, "G₀W₀'s_level_above_its_valence_band_eV": 2.19, "as_percent_of_its_gap": 35, "steps": [{"from_charge": 1, "to_charge": 0, "G₀W₀'s_level_with_the_atoms_held_eV": 2.66, "r²SCAN+rVV10's_relaxation_energy_eV": 0.46, "change_in_a_larger_supercell_eV": -0.01}]}, "(0/−1)": {"r²SCAN+rVV10's_level_as_percent_of_HSE06's_gap": 60, "G₀W₀'s_level_above_its_valence_band_eV": 3.76, "as_percent_of_its_gap": 59, "steps": [{"from_charge": -1, "to_charge": 0, "G₀W₀'s_level_with_the_atoms_held_eV": 3.1, "r²SCAN+rVV10's_relaxation_energy_eV": 0.69, "change_in_a_larger_supercell_eV": -0.03}]}, "(−1/−2)": {"r²SCAN+rVV10's_level_as_percent_of_HSE06's_gap": 94, "G₀W₀'s_level_above_its_valence_band_eV": 5.61, "as_percent_of_its_gap": 88, "steps": [{"from_charge": -1, "to_charge": -2, "G₀W₀'s_level_with_the_atoms_held_eV": 6.42, "r²SCAN+rVV10's_relaxation_energy_eV": 0.79, "change_in_a_larger_supercell_eV": -0.02}]}, "(−2/−3)": {"r²SCAN+rVV10's_level_as_percent_of_HSE06's_gap": 99, "G₀W₀'s_level_above_its_valence_band_eV": 5.98, "as_percent_of_its_gap": 94, "steps": [{"from_charge": -3, "to_charge": -2, "G₀W₀'s_level_with_the_atoms_held_eV": 5.44, "r²SCAN+rVV10's_relaxation_energy_eV": 0.7, "change_in_a_larger_supercell_eV": -0.16}]}}}}, "HSE06": {"method": {"name": "HSE06 supercell at one k-point, with the atoms relaxed from where r²SCAN+rVV10 left them after a search in PBEsol, and corrected for its size, with r²SCAN+rVV10's changes of energy in a larger supercell of 200 atoms", "program": "Our DFT code, after the semilocal runs in VASP 6.6.1, with our own scripts for the search, the relaxations and the size correction", "known_error": "As it's run here, against 33 measured levels of 4d and 5d metals on a site (21 in Si or Ge), this method was 0.12 eV off on average, or 10% of the gap (32% at worst), and mostly too high, where guessing mid-gap is 26% off. Any that it didn't find in the gap (6) count as at its edge. That passed our mark. The tests of the method as it's run here weren't blind: the calculation, and our rules for which values count, were refined after results on those cases had been seen, though nothing was fitted to them."}, "values": {"host_band_gap_eV": 5.51, "stable_charges": [1, 0, -1, -2, -3], "transition_levels": [{"charges": "+1/0", "above_valence_band_eV": 1.92, "below_conduction_band_eV": 3.59}, {"charges": "0/-1", "above_valence_band_eV": 3.38, "below_conduction_band_eV": 2.13}, {"charges": "-1/-2", "above_valence_band_eV": 5.18, "below_conduction_band_eV": 0.34}, {"charges": "-2/-3", "above_valence_band_eV": 5.42, "below_conduction_band_eV": 0.09}]}}, "DD-RSH-CAM": {"method": {"name": "DD-RSH-CAM supercell at one k-point, with the atoms relaxed from where r²SCAN+rVV10 left them after a search in PBEsol, and corrected for its size, with r²SCAN+rVV10's changes of energy in a larger supercell of 200 atoms", "program": "Our DFT code, after the semilocal runs in VASP 6.6.1, with our own scripts for the search, the relaxations and the size correction", "known_error": "As it's run here, against 31 measured levels of 4d and 5d metals on a site (21 in Si or Ge), this method was 0.17 eV off on average, or 13% of the gap (32% at worst), and mostly too high, where guessing mid-gap is 25% off. Any that it didn't find in the gap (6) count as at its edge. That passed our mark. It gave no value for 2 more. The tests of the method as it's run here weren't blind: the calculation, and our rules for which values count, were refined after results on those cases had been seen, though nothing was fitted to them."}, "values": {"host_band_gap_eV": 6.73, "stable_charges": [2, 1, 0, -1, -2, -3], "transition_levels": [{"charges": "+2/+1", "above_valence_band_eV": 0.27, "below_conduction_band_eV": 6.46}, {"charges": "+1/0", "above_valence_band_eV": 2.39, "below_conduction_band_eV": 4.34}, {"charges": "0/-1", "above_valence_band_eV": 4.26, "below_conduction_band_eV": 2.47}, {"charges": "-1/-2", "above_valence_band_eV": 6.08, "below_conduction_band_eV": 0.65}, {"charges": "-2/-3", "above_valence_band_eV": 6.28, "below_conduction_band_eV": 0.45}], "capture_of_a_carrier": {"charge_before": -1, "captures": "hole", "zero_phonon_line_eV": 4.26, "relaxation_energy_eV": 0.89, "mean_phonon_energy_meV": 89, "huang_rhys_factor": null, "classical_barrier_to_nonradiative_capture_eV": 3.2, "emission_peak_if_radiative_eV": 3.37, "emission_width_at_300_K_eV": 0.68}}}}, "formation_energy_from_the_elements_in_mid_gap": {"about": "The guest comes from its element at 0 K, and any atom that it replaces returns to its own, so no compound limits their chemical potentials. The Fermi level is in the middle of HSE06's gap, and each method has its own lowest charge there. The elements have r²SCAN's structures and magnetic orders in each method, but for weak moments and moves worth under 0.05 eV, and any change that r²SCAN found in a larger supercell is added in each. Unless it's noted otherwise, the r²SCAN and rev-vdW-DF2 values are VASP's, shifted by our DFT code's difference from it on single points in r²SCAN. The HSE06 value comes from the same code and supercells as its levels, with no dispersion forces. The rev-vdW-DF2 value comes from single points in VASP on r²SCAN's structures and spins, at each charge within 0.5 eV of the lowest in r²SCAN. HSE06's and rev-vdW-DF2's formation energies haven't been checked against measurements. HSE06's value rests on elemental Ru, and a hybrid is poorly suited to a metal with partly filled d bands.", "r²SCAN+rVV10": {"program": "VASP, shifted towards our DFT code", "charge": 0, "energy_eV": 7.69}, "HSE06": {"program": "our DFT code", "charge": 0, "energy_eV": 7.4, "by_charge_with_fermi_level_at_valence_band_top_eV": {"+1": 5.48, "0": 7.4, "−1": 10.78, "−2": 15.96, "−3": 21.38}}, "rev-vdW-DF2": {"program": "VASP, shifted towards our DFT code", "charge": 0, "energy_eV": 7.73}, "agreement": {"on_the_sign": "they agree", "spread_eV": 0.33, "spread_as_percent_of_the_mean_size": 4}}, "explaining_quantities": {"about": "These are for the first supercell, and the charges that came out stable, except those whose energy is only an estimate. Each functional relaxes from the last one's structure, and stops once it's predicted to gain under 8 meV more (16 in r²SCAN, after its first step), so distances may be a few hundredths of an Å off its own minimum, or still the last one's. One k-point can split bonds that should be equal, by as much as 6% for a soft centre in a narrow gap, and so a splitting of that size doesn't show a real distortion. A guest's move off its site may be false too. Orbitals are Kohn–Sham ones at the supercell's one k-point, which misses the band edges, and count from that functional's own valence-band top with no correction for the cell's charge, so they aren't transition levels. The nearest atoms needn't all be bonded.", "host_band_edges_on_r²SCAN+rVV10's_structure_with_the_mean_potentials_aligned": {"r²SCAN+rVV10": {"valence_band_top_eV": 0.0, "conduction_band_bottom_eV": 4.76}, "HSE06": {"valence_band_top_eV": -0.55, "conduction_band_bottom_eV": 4.96}}, "host_static_permittivity_in_r²SCAN_principal_values": [3.2, 6.3, 6.3], "r²SCAN+rVV10": {"moments_and_shares": "within VASP's atomic spheres", "nearest_atoms_of_the_replaced_atom_Å": {"N": [1.44, 1.44, 1.44]}, "by_charge": {"+2": {"nearest_atoms_Å": {"N": [1.85, 1.85, 1.85, 2.12]}, "guest_off_its_site_Å": 1.16, "largest_move_of_a_host_atom_Å": 0.27, "the_cell's_moment_μB": 1, "moment_on_the_guest_μB": 0.52, "highest_filled_orbital": {"eV": 0.0, "percent_on_the_guest": 48}, "lowest_empty_orbital": {"eV": 0.38, "percent_on_the_guest": 57}}, "+1": {"nearest_atoms_Å": {"N": [1.88, 1.88, 1.88, 2.15]}, "guest_off_its_site_Å": 1.21, "largest_move_of_a_host_atom_Å": 0.25, "the_cell's_moment_μB": 0, "highest_filled_orbital": {"eV": 0.65, "percent_on_the_guest": 63}, "lowest_empty_orbital": {"eV": 1.88, "percent_on_the_guest": 65}}, "0": {"nearest_atoms_Å": {"N": [1.91, 1.92, 1.93, 2.27]}, "guest_off_its_site_Å": 1.26, "largest_move_of_a_host_atom_Å": 0.41, "the_cell's_moment_μB": 1, "moment_on_the_guest_μB": 0.73, "highest_filled_orbital": {"eV": 1.56, "percent_on_the_guest": 62}, "lowest_empty_orbital": {"eV": 2.83, "percent_on_the_guest": 74}}, "-1": {"nearest_atoms_Å": {"N": [1.99, 1.99, 2.0, 2.32], "B": [2.2]}, "guest_off_its_site_Å": 1.37, "largest_move_of_a_host_atom_Å": 0.53, "the_cell's_moment_μB": 0, "highest_filled_orbital": {"eV": 2.21, "percent_on_the_guest": 75}, "lowest_empty_orbital": {"eV": 4.18, "percent_on_the_guest": 60}}, "-2": {"nearest_atoms_Å": {"N": [1.99, 2.04, 2.14, 2.3], "B": [2.25, 2.33, 2.39]}, "guest_off_its_site_Å": 1.06, "largest_move_of_a_host_atom_Å": 0.94, "the_cell's_moment_μB": 1, "moment_on_the_guest_μB": 0.48, "highest_filled_orbital": {"eV": 2.89, "percent_on_the_guest": 55}, "lowest_empty_orbital": {"eV": 3.82, "percent_on_the_guest": 60}}, "-3": {"is_settled": false, "nearest_atoms_Å": {"N": [2.03, 2.1, 2.1, 2.27], "B": [2.16, 2.21, 2.27]}, "guest_off_its_site_Å": 1.02, "largest_move_of_a_host_atom_Å": 0.95, "the_cell's_moment_μB": 0, "highest_filled_orbital": {"eV": 3.01, "percent_on_the_guest": 58}, "lowest_empty_orbital": {"eV": 4.29, "percent_on_the_guest": 60}}}}, "HSE06": {"moments_and_shares": "Hirshfeld's and Voronoi's, in our DFT code", "nearest_atoms_of_the_replaced_atom_Å": {"N": [1.44, 1.44, 1.44]}, "by_charge": {"+1": {"nearest_atoms_Å": {"N": [1.85, 1.85, 1.86, 2.11]}, "guest_off_its_site_Å": 1.16, "largest_move_of_a_host_atom_Å": 0.21, "the_cell's_moment_μB": 0, "highest_filled_orbital": {"eV": 0.41, "percent_on_the_guest": 37}, "lowest_empty_orbital": {"eV": 2.9, "percent_on_the_guest": 49}}, "0": {"nearest_atoms_Å": {"N": [1.9, 1.91, 1.92, 2.25]}, "guest_off_its_site_Å": 1.22, "largest_move_of_a_host_atom_Å": 0.35, "the_cell's_moment_μB": 1, "moment_on_the_guest_μB": 0.72, "highest_filled_orbital": {"eV": 1.47, "percent_on_the_guest": 42}, "lowest_empty_orbital": {"eV": 3.98, "percent_on_the_guest": 53}}, "-1": {"nearest_atoms_Å": {"N": [1.97, 1.98, 1.98, 2.3], "B": [2.19]}, "guest_off_its_site_Å": 1.34, "largest_move_of_a_host_atom_Å": 0.51, "the_cell's_moment_μB": 0, "highest_filled_orbital": {"eV": 2.12, "percent_on_the_guest": 49}, "lowest_empty_orbital": {"eV": 5.17, "percent_on_the_guest": 38}}, "-2": {"nearest_atoms_Å": {"N": [1.98, 2.04, 2.12, 2.25], "B": [2.22, 2.33, 2.4]}, "guest_off_its_site_Å": 1.07, "largest_move_of_a_host_atom_Å": 0.92, "the_cell's_moment_μB": 1, "moment_on_the_guest_μB": 0.48, "highest_filled_orbital": {"eV": 3.06, "percent_on_the_guest": 34}, "lowest_empty_orbital": {"eV": 4.77, "percent_on_the_guest": 34}}, "-3": {"nearest_atoms_Å": {"N": [2.0, 2.09, 2.09, 2.25], "B": [2.13, 2.18, 2.29]}, "guest_off_its_site_Å": 0.99, "largest_move_of_a_host_atom_Å": 0.96, "the_cell's_moment_μB": 0, "highest_filled_orbital": {"eV": 3.12, "percent_on_the_guest": 34}, "lowest_empty_orbital": {"eV": 5.29, "percent_on_the_guest": 36}}}}, "DD-RSH-CAM": {"moments_and_shares": "Hirshfeld's and Voronoi's, in our DFT code", "nearest_atoms_of_the_replaced_atom_Å": {"N": [1.44, 1.44, 1.44]}, "by_charge": {"+2": {"nearest_atoms_Å": {"N": [1.81, 1.81, 1.82, 2.1]}, "guest_off_its_site_Å": 1.04, "largest_move_of_a_host_atom_Å": 0.25, "the_cell's_moment_μB": 1, "moment_on_the_guest_μB": 0.5, "highest_filled_orbital": {"eV": -0.16, "percent_on_the_guest": 2}, "lowest_empty_orbital": {"eV": 2.39, "percent_on_the_guest": 44}}, "+1": {"nearest_atoms_Å": {"N": [1.84, 1.84, 1.84, 2.1]}, "guest_off_its_site_Å": 1.1, "largest_move_of_a_host_atom_Å": 0.21, "the_cell's_moment_μB": 0, "highest_filled_orbital": {"eV": 0.25, "percent_on_the_guest": 25}, "lowest_empty_orbital": {"eV": 4.21, "percent_on_the_guest": 50}}, "0": {"nearest_atoms_Å": {"N": [1.89, 1.9, 1.9, 2.27]}, "guest_off_its_site_Å": 1.15, "largest_move_of_a_host_atom_Å": 0.3, "the_cell's_moment_μB": 1, "moment_on_the_guest_μB": 0.79, "highest_filled_orbital": {"eV": 1.32, "percent_on_the_guest": 36}, "lowest_empty_orbital": {"eV": 5.63, "percent_on_the_guest": 47}}, "-1": {"nearest_atoms_Å": {"N": [1.97, 1.97, 1.97, 2.28], "B": [2.23]}, "guest_off_its_site_Å": 1.3, "largest_move_of_a_host_atom_Å": 0.49, "the_cell's_moment_μB": 0, "highest_filled_orbital": {"eV": 2.18, "percent_on_the_guest": 46}, "lowest_empty_orbital": {"eV": 6.51, "percent_on_the_guest": 34}}, "-2": {"nearest_atoms_Å": {"N": [1.98, 2.03, 2.12, 2.28], "B": [2.24, 2.36, 2.43]}, "guest_off_its_site_Å": 1.06, "largest_move_of_a_host_atom_Å": 0.92, "the_cell's_moment_μB": 1, "moment_on_the_guest_μB": 0.5, "highest_filled_orbital": {"eV": 3.29, "percent_on_the_guest": 34}, "lowest_empty_orbital": {"eV": 6.18, "percent_on_the_guest": 29}}, "-3": {"nearest_atoms_Å": {"N": [2.02, 2.08, 2.09, 2.26], "B": [2.13, 2.19, 2.32]}, "guest_off_its_site_Å": 0.99, "largest_move_of_a_host_atom_Å": 0.95, "the_cell's_moment_μB": 0, "highest_filled_orbital": {"eV": 3.32, "percent_on_the_guest": 28}, "lowest_empty_orbital": {"eV": 6.68, "percent_on_the_guest": 32}}}}}, "structure": {"host": {"relaxed_in": "r²SCAN+rVV10", "relaxed_by": "our DFT code", "cell": {"a": 2.501, "c": 6.529}, "sites": [["B", "2c", "1/3", "2/3", 0.25], ["N", "2d", "1/3", "2/3", 0.75]], "starting_structure": "a measured one from the Crystallography Open Database"}, "defect_in_r²SCAN+rVV10": {"supercell_vectors_Å": [[3.751, -6.497, 6.529], [-7.502, 0.0, 6.529], [-5.001, -8.662, 0.0]], "the_16_nearest_atoms_from_the_guest_by_charge_Å": {"+2": [["N", 1.38, -0.74, 0.99], ["N", 0.02, 1.61, 0.92], ["N", -1.33, -0.73, 1.06], ["N", 0.02, 0.05, -2.12], ["B", -1.27, -0.7, -2.23], ["B", 1.32, -0.7, -2.23], ["B", 0.02, 1.54, -2.24], ["B", -1.25, -2.17, 1.17], ["B", 1.31, -2.18, 1.11], ["B", -2.54, 0.06, 1.17], ["B", -1.27, 2.26, 1.1], ["B", 2.58, 0.06, 1.17], ["B", 1.31, 2.25, 1.16], ["N", 0.02, -2.84, 1.12], ["N", -2.48, 1.5, 1.12], ["N", 2.53, 1.49, 1.18]], "+1": [["N", 1.37, -0.8, 1.01], ["N", -0.01, 1.58, 1.01], ["N", -1.38, -0.79, 1.01], ["N", -0.01, 0.0, -2.15], ["B", 1.28, -0.75, -2.18], ["B", -0.01, 1.49, -2.19], ["B", -1.29, -0.74, -2.18], ["B", 2.55, 0.0, 1.18], ["B", 1.27, -2.21, 1.18], ["B", 1.27, 2.2, 1.2], ["B", -1.29, 2.21, 1.18], ["B", -2.56, 0.0, 1.17], ["B", -1.28, -2.21, 1.19], ["N", -2.51, 1.45, 1.16], ["N", 2.5, 1.44, 1.19], ["N", 0.0, -2.9, 1.18]], "0": [["N", -1.1, -0.63, -1.44], ["N", 1.58, -0.67, -0.87], ["N", 0.2, 1.72, -0.86], ["N", 0.24, 0.14, 2.26], ["B", -1.04, -0.59, 2.18], ["B", -2.3, 0.14, -1.39], ["B", -1.04, -2.05, -1.41], ["B", 1.5, -0.6, 2.19], ["B", 0.23, 1.61, 2.2], ["B", 1.5, -2.05, -1.16], ["B", -1.03, 2.34, -1.15], ["B", 2.73, 0.12, -1.06], ["B", 1.47, 2.32, -1.07], ["N", 0.22, -2.76, -1.26], ["N", -2.28, 1.59, -1.24], ["N", -1.02, -2.03, 2.1]], "-1": [["N", 0.36, 1.79, -0.77], ["N", 1.73, -0.59, -0.78], ["N", -0.89, -0.52, -1.72], ["B", -0.82, -0.47, 1.98], ["N", 0.43, 0.25, 2.26], ["B", -2.09, 0.22, -1.54], ["B", -0.85, -1.93, -1.55], ["B", 1.67, -0.49, 2.13], ["B", 0.41, 1.69, 2.14], ["B", -0.84, 2.42, -1.16], ["B", 1.67, -1.94, -1.17], ["N", -0.83, -1.94, 1.97], ["N", -2.1, 0.25, 1.98], ["N", -2.09, 1.68, -1.33], ["N", 0.4, -2.66, -1.34], ["B", 2.88, 0.2, -0.99]], "-2": [["N", -0.38, 1.83, 0.66], ["N", -1.77, -0.47, 0.9], ["N", 0.97, -0.49, 1.84], ["B", 0.83, -0.43, -2.05], ["N", -0.46, 0.3, -2.23], ["B", 2.02, 0.28, 1.13], ["B", 0.85, -1.84, 1.27], ["B", -1.72, -1.85, 1.06], ["B", 0.82, 2.5, 0.94], ["N", -0.43, -2.56, 1.12], ["B", -1.71, -0.44, -2.25], ["B", -0.46, 1.74, -2.31], ["N", 2.06, 1.77, 1.1], ["N", 0.8, -1.9, -2.22], ["B", -1.65, 2.46, 0.78], ["B", -2.93, 0.3, 0.89]], "-3, not settled": [["N", 1.52, -1.22, 0.58], ["N", -1.14, -1.32, 1.16], ["N", 0.2, 1.1, 1.78], ["B", 0.27, 0.95, -1.92], ["B", 1.33, 1.54, 0.85], ["B", -1.01, 1.65, 1.18], ["N", 0.23, -0.54, -2.2], ["B", -2.31, -0.57, 1.07], ["N", -2.29, 0.91, 1.08], ["B", -1.02, -1.24, -2.22], ["B", 2.72, -0.52, 0.82], ["N", -1.04, 1.66, -2.26], ["B", 1.49, -1.25, -2.3], ["N", 2.71, 0.91, 0.94], ["B", -1.09, -2.69, 0.93], ["B", 1.43, -2.63, 0.75]]}}}, "notes": {"on all the methods": ["Charges from +3 to −5 were calculated, in a supercell of 96 atoms whose images lie 9.9 Å apart. There, at one mean-value k-point, away from Γ, VASP relaxed 91 defect structures with PBEsol, and then, with r²SCAN+rVV10, the best at each charge that the defect held. A relaxation stops, often at its first step in the second functional, once it is predicted to gain under 4 meV more in the first or 8 meV in the second (16 after its first step), and that gain is counted. One that runs out of steps may have up to 50 meV left. The size correction (after Kumagai and Oba) uses a static permittivity of 3.2 to 6.3 by axis. Of the structures in PBEsol, 48 began from random distortions, at charges of +2, +1, 0, −1, −2 and −3. Where PBEsol left other forms near the best there, the lowest few were relaxed in r²SCAN+rVV10 too. Last, four in PBEsol began from the best structure of a nearby charge. That stage, with its finds carried to nearby charges, lowered the first supercell's own state by 0.20 eV at −2 and 0.17 eV at −3. Its best at −4 and −5 was so far from stable in PBEsol that it was taken no further.", "Only the nearest neighbours are listed, so longer bonds may be left out.", "Every value leaves out spin–orbit coupling, which in r²SCAN+rVV10 hardly changes the host's gap.", "The host was relaxed with its symmetry kept. On a coarser k-mesh that both codes took, VASP's gap with the supercell's PAW files differs from our DFT code's in HSE06 by −0.008 eV (−0.1%), and in DD-RSH-CAM by −0.008 eV (−0.1%).", "DD-RSH-CAM's share of exact exchange comes from the electronic permittivity in r²SCAN, and wasn't made self-consistent. Fitted to the screening in the random-phase approximation on r²SCAN's bands, its inverse range is 1.42 Å⁻¹.", "The search can still miss a lower structure. In 91 settled defects of a random sample, twelve further random starting structures at each charge that they held lowered the least energy at some Fermi level by over 0.1 eV in 11, in r²SCAN's first supercell. The median of those falls was 0.4 eV (17% of the gap), and the largest 1.9 eV. Counting unstable charges too, 27 of 424 states fell by over 0.1 eV. This record's values include no such further random structures.", "At a charge of −2 and −3, the stage with random starts replaced the search's earlier state, for a gain of under 0.5 eV. That earlier state didn't go on to any larger supercell or hybrid, where it could be the lower. ", "To scale any error here, 0.1 eV is 1.8% of this crystal's gap in HSE06. The tests and other runs of ours that the methods' notes cite mostly used earlier builds of the programs."], "on r²SCAN+rVV10": ["Aligned by the mean electrostatic potential, HSE06's valence-band top lies 0.55 eV below r²SCAN+rVV10's, and its conduction-band bottom 0.21 eV above r²SCAN+rVV10's, whose gap is 4.76 eV with the supercell's settings. Unless it is said below, a deep level stays put while those edges move, so its depth changes by that edge's shift.", "With r²SCAN+rVV10, VASP also relaxed the states that are stable or nearly so in a larger supercell, of 200 atoms whose images lie 12.5 Å apart, and corrected them likewise. That changed their energies by −0.08 eV at +2, −0.01 eV at +1, −0.02 eV at 0, −0.05 eV at −1, −0.08 eV at −2 and −0.24 eV at −3. The results include those changes, while the structures and the relaxation that follows a capture are the first cell's. Any other charge takes the change of the nearest one that was repeated. Counting from the valence-band top, the first cell alone gave (+2/+1) at 0.05 eV; (+1/0) at 2.03 eV; (0/−1) at 3.35 eV; (−1/−2) at 5.19 eV. A still larger cell might move (−2/−3) by up to as much again, either way.", "At a charge of −1, it has 4 N at 1.99 to 2.32 Å and 1 B at 2.20 Å, where B had 3 N at 1.44 Å, and lies 1.4 Å off the site. At a charge of −2, with one unpaired electron and 60% of the atoms' spin on one Ru, it has 4 N at 1.99 to 2.30 Å and 3 B at 2.25 to 2.39 Å, where B had 3 N at 1.44 Å and 2 B at 2.50 Å, and lies 1.1 Å off the site, and one N atom has moved 0.9 Å off its site. At a charge of 0, with one unpaired electron and 82% of the atoms' spin on one Ru, it has 4 N at 1.91 to 2.27 Å, where B had 3 N at 1.44 Å, and lies 1.3 Å off the site. At a charge of +1, it has 4 N at 1.88 to 2.15 Å, where B had 3 N at 1.44 Å, and lies 1.2 Å off the site. At a charge of −3, it has 4 N at 2.03 to 2.27 Å and 3 B at 2.16 to 2.27 Å, where B had 3 N at 1.44 Å, and lies 1.0 Å off the site, and one N atom has moved 1.0 Å off its site.", "At a charge of −1 the defect can capture a hole from the valence-band top, which frees 3.32 eV. The atoms then move, by 2.7 amu^½ Å in mass-weighted distance, and give 0.69 eV to phonons, so the emission peaks at 2.63 eV. Of that relaxation, 0.13 eV is the correction for the cell's size, mostly for the ions' polarisation beyond it. The motion and its forces are only those within the cell. By the forces that set off that motion, the phonons' mean energy is 89 meV. That makes the band 0.58 eV wide at half its height in the cold, and 0.60 eV at 300 K. The two states' parabolas cross 2.5 eV up, which is the classical barrier to capture without light. Any error in HSE06's gap passes into these energies. Stiff modes rule the phonons' mean energy, and far softer ones the atoms' motion, so that Huang–Rhys factor can't be trusted. This isn't the light of a transition within Ru's own d or f shells, which wasn't calculated. In our tests of an earlier version of this method in GaN, emission peaks were 0.15 to 0.9 eV too low, or 4 to 26% of its gap.", "Each layer's mean position in its plane was held, since in a supercell one defect can make whole layers slide, as it couldn't in a large crystal. Where Ru has a partly filled d or f shell, its levels are less sure, since r²SCAN misplaces such a shell. The spin isn't settled, since in the first supercell, with two unpaired electrons the charge of −3 lies only about 0.10 eV higher than with none. That near the valence-band top, and at so high a charge, (+2/+1) may not lie in the gap at all, given the error of the correction for the cell's size. That near the conduction-band bottom, and at so high a charge, (−2/−3) may not lie in the gap at all, given the error of the correction for the cell's size.", "N₂ is taken as no richer than at 1000 K and 1 bar, and all else is at 0 K.", "The supercell's shape and volume were held, and the strain around this Ru reaches its images, so the formation energies may be too high or too low.", "At a charge of +3, where it isn't stable, the last carriers may be the band's own, which only so small a cell holds near the defect. The size correction reaches 3.7 eV in the first supercell, so the energy at a charge of +3, +2 and −3 is less sure. The level (+2/+1) lies inside r²SCAN's own valence band, and would leave the gap if it moved with that edge to HSE06's. The level (−2/−3) lies inside r²SCAN's own conduction band, and would leave the gap if it moved with that edge to HSE06's. Its structure at a charge of +2 isn't described here, and may differ by bonds that are broken or made. HSE06 often makes so wide a gap too narrow, by a few tenths of an eV or, in the widest, by over 2 eV, so levels may lie further from one edge or both than is given, and one just inside the true gap may be missed. The edges' error also passes into the formation energies of charged states, and of those with a shallow or localised carrier.", "The chemical potentials rest on energies at 0 K in r²SCAN+rVV10, by our DFT code, of the elements, the host and any competing phases, each relaxed within its symmetry and searched for lower magnetic states in small cells. Those phases were picked from lists of known and predicted crystals by earlier calculations and learned potentials' estimates, so one may have been missed. Unmeasured cells that seem to be only the host with a little of the guest weren't counted."], "on HSE06": ["Our DFT code then relaxed the perfect cell and nine of the defect's structures in HSE06, on the same lattice but without dispersion forces. The perfect cell's atoms hardly moved. The valence-band top is the perfect cell's highest level, moved by HSE06's step from its k-point to the true top, and the gap of 5.5 eV is HSE06's by our DFT code.", "At each structure's end our DFT code searched for a lower electronic state, with the net spin free. The atoms were held in that search, so it can miss a state that is lower only once they have moved. For the states that count it found none more than 0.03 eV lower.", "With r²SCAN+rVV10, VASP also relaxed the states that are stable or nearly so in a larger supercell, of 200 atoms whose images lie 12.5 Å apart, and corrected them likewise. That changed their energies by −0.08 eV at +2, −0.01 eV at +1, −0.02 eV at 0, −0.05 eV at −1, −0.08 eV at −2 and −0.24 eV at −3. HSE06 wasn't run in that cell, and its energies at those charges are given the same changes. A still larger cell might move a level by up to as much again, either way. Any other charge takes the change of the nearest one that was repeated.", "At a charge of −1, it has 4 N at 1.97 to 2.30 Å and 1 B at 2.19 Å, where B had 3 N at 1.44 Å, and lies 1.3 Å off the site. At a charge of 0, with one unpaired electron and 72% of the atoms' spin on one Ru, it has 4 N at 1.90 to 2.25 Å, where B had 3 N at 1.44 Å, and lies 1.2 Å off the site. At a charge of −2, with one unpaired electron and 48% of the atoms' spin on one Ru, it has 4 N at 1.98 to 2.25 Å and 3 B at 2.22 to 2.40 Å, where B had 3 N at 1.44 Å and 2 B at 2.50 Å, and lies 1.1 Å off the site, and one N atom has moved 0.9 Å off its site. At a charge of +1, it has 4 N at 1.85 to 2.11 Å, where B had 3 N at 1.44 Å, and lies 1.2 Å off the site. At a charge of −3, it has 4 N at 2.00 to 2.25 Å and 3 B at 2.13 to 2.29 Å, where B had 3 N at 1.44 Å, and lies 1.0 Å off the site, and one N atom has moved 1.0 Å off its site.", "The defect's own relaxation in HSE06 gained 0.09 eV at +3, 0.06 eV at +2, 0.06 eV at +1, 0.03 eV at 0, 0.03 eV at −1, 0.02 eV at −2 and 0.03 eV at −3.", "Of that relaxation, 0.13 eV is the correction for the cell's size, mostly for the ions' polarisation beyond it. The motion and its forces are only those within the cell. By the forces that set off that motion, the phonons' mean energy is 89 meV. That makes the band 0.64 eV wide at half its height in the cold, and 0.66 eV at 300 K. The two states' parabolas cross 2.0 eV up, which is the classical barrier to capture without light. Any error in HSE06's gap passes into these energies. Stiff modes rule the phonons' mean energy, and far softer ones the atoms' motion, so that Huang–Rhys factor can't be trusted. This isn't the light of a transition within Ru's own d or f shells, which wasn't calculated. This hybrid's light, as it's calculated here, wasn't checked against measurement.", "Each layer's mean position in its plane was held, since in a supercell one defect can make whole layers slide, as it couldn't in a large crystal. Where Ru has a partly filled d or f shell, its levels are less sure, since its starting structures and spins come from semilocal functionals, and a hybrid too can misplace such a shell. That near the conduction-band bottom, and at so high a charge, (−2/−3) may not lie in the gap at all, given the error of the correction for the cell's size.", "HSE06 often makes so wide a gap too narrow, by a few tenths of an eV or, in the widest, by over 2 eV, so levels may lie further from one edge or both than is given, and one just inside the true gap may be missed."], "on DD-RSH-CAM": ["Our DFT code then relaxed the perfect cell and ten of the defect's structures in DD-RSH-CAM, on the same lattice but without dispersion forces. The perfect cell's atoms hardly moved. The valence-band top is the perfect cell's highest level, moved by DD-RSH-CAM's step from its k-point to the true top, and the gap of 6.7 eV is DD-RSH-CAM's by our DFT code. DD-RSH-CAM's share of exact exchange falls from 100% at short range to 26% at long range, which is the inverse of the crystal's electronic permittivity, and is half way between at 0.3 Å.", "At each structure's end our DFT code searched for a lower electronic state, with the net spin free. The atoms were held in that search, so it can miss a state that is lower only once they have moved. For the states that count it found none more than 0.03 eV lower.", "With r²SCAN+rVV10, VASP also relaxed the states that are stable or nearly so in a larger supercell, of 200 atoms whose images lie 12.5 Å apart, and corrected them likewise. That changed their energies by −0.08 eV at +2, −0.01 eV at +1, −0.02 eV at 0, −0.05 eV at −1, −0.08 eV at −2 and −0.24 eV at −3. DD-RSH-CAM wasn't run in that cell, and its energies at those charges are given the same changes. A still larger cell might move a level by up to as much again, either way. Any other charge takes the change of the nearest one that was repeated.", "As the Fermi level rises through the gap, the defect's charge goes from +2 to +1, then 0, then −1, then −2, then −3. (+2/+1) lies 0.27 eV above the valence-band top and 6.46 eV below the conduction-band bottom. (+1/0) lies 2.39 eV above the valence-band top and 4.34 eV below the conduction-band bottom. (0/−1) lies 4.26 eV above the valence-band top and 2.47 eV below the conduction-band bottom. (−1/−2) lies 6.08 eV above the valence-band top and 0.65 eV below the conduction-band bottom. (−2/−3) lies 6.28 eV above the valence-band top and 0.45 eV below the conduction-band bottom.", "That puts (+2/+1) 5.39 eV, (+1/0) 3.49 eV, (0/−1) 2.19 eV, (−1/−2) 0.35 eV and (−2/−3) 0.07 eV below HSE06's conduction-band bottom.", "At a charge of −1, it has 4 N at 1.97 to 2.28 Å and 1 B at 2.23 Å, where B had 3 N at 1.44 Å, and lies 1.3 Å off the site. At a charge of 0, with one unpaired electron and 78% of the atoms' spin on one Ru, it has 4 N at 1.89 to 2.27 Å, where B had 3 N at 1.44 Å, and lies 1.1 Å off the site. At a charge of −2, with one unpaired electron and 50% of the atoms' spin on one Ru, it has 4 N at 1.98 to 2.28 Å and 2 B at 2.24 to 2.36 Å, where B had 3 N at 1.44 Å and 1 B at 2.50 Å, and lies 1.1 Å off the site, and one N atom has moved 0.9 Å off its site. At a charge of +1, it has 4 N at 1.84 to 2.10 Å, where B had 3 N at 1.44 Å, and lies 1.1 Å off the site.", "The defect's own relaxation in DD-RSH-CAM gained 0.18 eV at +3, 0.14 eV at +2, 0.13 eV at +1, 0.10 eV at 0, 0.08 eV at −1, 0.06 eV at −2 and 0.10 eV at −3.", "At a charge of −1 the defect can capture a hole from the valence-band top, which frees 4.26 eV. The atoms then move, by 3.2 amu^½ Å in mass-weighted distance, and give 0.89 eV to phonons, so the emission peaks at 3.37 eV. Of that relaxation, 0.13 eV is the correction for the cell's size, mostly for the ions' polarisation beyond it. The motion and its forces are only those within the cell. By the forces that set off that motion, the phonons' mean energy is 89 meV. That makes the band 0.66 eV wide at half its height in the cold, and 0.68 eV at 300 K. The two states' parabolas cross 3.2 eV up, which is the classical barrier to capture without light. Any error in DD-RSH-CAM's gap passes into these energies. Stiff modes rule the phonons' mean energy, and far softer ones the atoms' motion, so that Huang–Rhys factor can't be trusted. This isn't the light of a transition within Ru's own d or f shells, which wasn't calculated. This hybrid's light, as it's calculated here, wasn't checked against measurement.", "Each layer's mean position in its plane was held, since in a supercell one defect can make whole layers slide, as it couldn't in a large crystal. Where Ru has a partly filled d or f shell, its levels are less sure, since its starting structures and spins come from semilocal functionals, and a hybrid too can misplace such a shell. That near the valence-band top, and at so high a charge, (+2/+1) may not lie in the gap at all, given the error of the correction for the cell's size.", "The charge −2 is stable by only 0.10 eV, which is within this method's error, so it may not be stable at all."]}, "run_times": ["HSE06 single point, with a search for lower states, in our DFT code (96 atoms): 127 s on 8 vCPUs (AMD EPYC).", "HSE06 relaxation, with a search for lower states, in our DFT code, 10 runs (96 atoms): 59 to 1,220 s each on 8 vCPUs (AMD EPYC, Intel Xeon).", "HSE06 band edges of the host in our DFT code (4 atoms): 4 s on 16 vCPUs (AMD EPYC).", "DD-RSH-CAM single point, with a search for lower states, in our DFT code (96 atoms): 214 s on 8 vCPUs (AMD EPYC).", "DD-RSH-CAM relaxation, with a search for lower states, in our DFT code, 11 runs (96 atoms): 92 to 1,592 s each on 8 vCPUs (AMD EPYC).", "DD-RSH-CAM band edges of the host in our DFT code (4 atoms): 5 s on 16 vCPUs (AMD EPYC).", "HSE06 single point, with a search for lower states, in our DFT code (96 atoms): 18 s on one H200.", "DD-RSH-CAM single point, with a search for lower states, in our DFT code (96 atoms): 26 s on one H200.", "HSE06 single point of a reference in our DFT code, 2 runs (2 to 12 atoms): 19 to 31 s each on 8 vCPUs (AMD EPYC).", "r²SCAN+rVV10 single point, with a search for lower states, in our DFT code, 7 runs (96 atoms): 37 to 127 s each on 8 vCPUs (AMD EPYC).", "r²SCAN+rVV10 single point of a reference in our DFT code, 2 runs (2 to 12 atoms): 6 to 7 s each on 8 vCPUs (AMD EPYC).", "G₀W₀ of the host in our DFT code (4 atoms): 4 s on 32 vCPUs (AMD EPYC).", "G₀W₀ of a doped supercell in our DFT code, 3 runs (96 atoms): 29 to 33 s each on 16 vCPUs (AMD EPYC)."]}